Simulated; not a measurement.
{"formula": "CuInF6", "space_group": "C2/m", "property": "magnetic ordering temperature, exchange couplings and magnons", "method": {"name": "r²SCAN+rVV10 fit to collinear orders' energies, with a classical Monte Carlo", "program": "The DFT code and UppASD 6.0.2", "known_error": "Our tests had too few crystals with such spins to give its error."}, "notes": ["The couplings are from the energies of collinear orders, with the relaxed crystal held. 26 runs were made, in cells of up to 32 atoms. The k-meshes have 24 to 60 points.", "The Curie–Weiss temperature is much rougher than an ordering temperature, and can have the wrong sign where couplings compete.", "With the same couplings, quantum spins S would have mean-field and Curie–Weiss temperatures (S + 1)/S times as large as these classical ones.", "The remaining notes are on the crystal's structure and ground state.", "Without a U, the gap in r²SCAN+rVV10 of a compound with moments on an open d shell can be several times too narrow.", "r²SCAN+rVV10 can choose the wrong magnetic order, or give one to a crystal that really has none."], "caution": "Some of these results are doubtful; see the notes after them.", "structure": {"cell": {"a": 5.035, "b": 8.075, "c": 4.945, "beta": 103.21}, "sites": [["Cu", "2a", 0, 0, 0], ["In", "2d", 0, 0.5, 0.5], ["F", "4i", 0.2596, 0, 0.7849], ["F", "8j", 0.2139, 0.1557, 0.2448]], "relaxed_in": "r²SCAN+rVV10", "starting_structure": "a calculated one from the Alexandria database"}, "values": {"neel_temperature_K": null}, "ground_state": {"method": "r²SCAN+rVV10", "program": "dft", "energy_above_hull_meV_per_atom": 68, "magnetic_order": "antiferromagnetic"}, "notes_on_the_results": {"notes": ["This fit gave KCuF₃ five times its measured temperature, so with spins on Cu none of the figures below is given as a value.", "They are fitted to E = −Σ J e·e over pairs of unit vectors, so a positive J favours parallel spins. There are 10 couplings, out to 9.0 Å, which take in those of longer bonds. Of the couplings, 1 is too small to tell from none, and taken as none. The fit misses the energies by 0.00 meV per spin, where those energies span 4.1 meV per spin. The spins are Cu 2.0 μB, by the orders' net moments.", "The chief couplings in meV, each with the first atom's number of such neighbours and how their spins lie: Cu–Cu +0.26 (4 at 4.76 Å, parallel), +0.60 (2 at 4.94 Å, opposed), +0.92 (2 at 5.03 Å, parallel), −0.35 (2 at 6.20 Å, opposed), −0.21 (4 at 6.43 Å, opposed), +0.01 (4 at 7.27 Å, opposed), −0.36 (2 at 7.82 Å, opposed), −0.01 (2 at 8.08 Å, parallel), −0.02 (4 at 8.56 Å, parallel).", "All of one atom's couplings add up to: Cu +3.80 meV. In such a sum each counts as positive where it favours this order. In the model, parallel spins lie 1.0 meV per spin above this order, with the structure held.", "In the model this order is stable against every small turn, so no spiral, canting or other order lies lower.", "In a classical Monte Carlo (UppASD) it orders at 11 K, against 15 K in mean field. The Curie–Weiss temperature is +6.8 K for these classical spins.", "Magnons, by UppASD's linear spin-wave theory without anisotropy: their band is 5.7 meV wide, and long waves travel at 1.4 km/s in the fastest direction and 0.74 in the slowest.", "The remaining notes are on the crystal's structure and ground state.", "Another structure of this formula, one from Alexandria in space group R-3, lies 56 meV per atom below the crystal."]}, "run_times": {"this_property": ["r²SCAN+rVV10 single point, 6 runs (16 atoms, 48 k-points, spin-polarised): 15 to 17 s each on 4 vCPUs (Intel Xeon), summing to 97 s.", "r²SCAN+rVV10 single point, 20 runs (spin-polarised): from 4 s (32 atoms, 30 k-points) to 28 s (32 atoms, 36 k-points) on 16 vCPUs, summing to 5.1 min.", "UppASD, classical Heisenberg Monte Carlo temperature scan with the model's ground state and spin waves (2 spins and 26 couplings per cell, supercells of some thousands of spins): 18 s on 16 vCPUs (AMD EPYC).", "Together these used 93 vCPU-minutes."]}}